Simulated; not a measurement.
{"material": "amorphous Si₆₂B₃₈ oxynitride with 30% N", "family": "silicate glasses and oxynitrides", "design": {"base": "Si", "second": "B", "second_percent": 38, "third": null, "third_percent": 0, "fourth": null, "fourth_percent": 0, "nitrogen": 30}, "nominal_atomic_percent": {"B": 14.76, "N": 18.34, "O": 42.8, "Si": 24.09}, "method": "One cell of this glass, which learned potentials quenched from the melt and DFT then relaxed. One cell's values scatter about the glass's. Springs kept the hot anions from pairing. So fast a quench leaves more disorder than a real glass has, and the composition may really crystallise or unmix. VASP then calculated the cells in r²SCAN+rVV10 at one k-point, without spin. A learned potential proposes how the ions follow a strain or a field, and directions in which it slides are pinned. That can leave one cell's modulus a fifth too high. The moduli are Voigt's averages, an upper bound. Neighbours are counted within 1.32 times the cation's usual distance to its three nearest anions, and their means are over the cations. The mean bond length averages each kind of bond's median. The formation energy is from the elements' crystals and molecules, with no correction. The electrons' responses are plain r²SCAN's. The spectrum is of independent electrons on a finer mesh, with the empty bands raised by HSE06's shift. Tauc's line is fitted where α is 30,000 to 200,000 per cm, and no gap is given where it ends well below the cells' lowest transitions. The index is at 633 nm, from ε∞ in a finite field, with that spectrum's dispersion.", "check_against_measurements": {"summary": "Against measurements on dense films and bulk glasses of oxides and oxynitrides, this method's mean error, and its root-mean-square error in a change, were: density 1% low and 5% (45 cases); Young's modulus 18% low and 21% (29 cases); index 1% high and 3% (34 cases); dielectric constant κ 3% low and 37% (76 cases); Tauc gap 13% low and 23% (31 cases, and 1 with no value). Over amorphous materials of all sorts, they were 1% high and 2% for 50 bond lengths, and 1% high and 13% for 53 coordination numbers. No formation energy or thermal conductivity was compared.", "properties": {"density": {"bar": "met", "least_change_taken_as_resolved": "12%"}, "Young's modulus": {"bar": "missed, with an error in a change of 21% (23% among films), against a bar of 11% and 64% for predicting no change", "least_change_taken_as_resolved": "26%"}, "refractive index": {"bar": "missed, with an error in a change of 4.1% among films, against a bar of 3.5% and 19% for predicting no change", "least_change_taken_as_resolved": "7%"}, "dielectric constant κ": {"bar": "missed, with an error in a change of 37% (45% among films), against a bar of 15% and 90% for predicting no change", "least_change_taken_as_resolved": "57%"}, "Tauc gap": {"bar": "missed, with an error in a change of 23%, against a bar of 9% and 39% for predicting no change", "least_change_taken_as_resolved": "26%"}, "mean bond length": {"bar": "missed, with an error in a change of 2.7% among films, against a bar of 2% and 22% for predicting no change", "least_change_taken_as_resolved": "4%"}, "mean coordination number": {"bar": "missed, with an error in a change of 13% (15% among films), against a bar of 10% and 69% for predicting no change", "least_change_taken_as_resolved": "17%"}}}, "caution": "Some of these results are doubtful; see the notes after them.", "atoms_in_the_cell": {"B": 14, "N": 18, "O": 42, "Si": 24}, "density_g_per_cm3": 2.312, "youngs_modulus_gpa": 83.423, "mean_coordination": 3.605, "mean_bond_length_angstrom": 1.581, "formation_energy_ev_per_atom": -2.171, "bulk_modulus_gpa": 51.172, "shear_modulus_gpa": 33.959, "failures": [], "structure_from_the_learned_potential": {"cubic_cell_side_angstrom": 10.788, "positions_angstrom": {"B": [[3.686, 2.922, 4.979], [4.29, 7.583, 3.344], [7.057, 8.857, 0.955], [7.843, 9.219, 4.238], [9.349, 10.332, 7.29], [6.928, 8.432, 6.369], [8.476, 3.142, 10.229], [9.018, 0.529, 3.143], [10.025, 1.787, 1.069], [0.887, 4.455, 1.59], [2.487, 4.914, 4.448], [5.761, 10.347, 5.17], [1.44, 5.737, 10.388], [8.856, 7.301, 5.279]], "N": [[5.06, 5.083, 9.708], [6.748, 4.805, 1.616], [6.744, 9.241, 5.188], [8.067, 7.501, 6.457], [9.775, 0.684, 1.967], [1.889, 3.377, 1.594], [8.092, 10.215, 3.242], [4.142, 2.74, 3.602], [7.034, 3.17, 10.506], [3.201, 8.264, 3.341], [9.489, 7.709, 8.966], [9.107, 2.87, 0.791], [1.407, 5.73, 4.873], [8.822, 2.991, 6.332], [6.616, 4.318, 7.275], [0.449, 1.335, 0.348], [6.703, 1.878, 2.295], [5.681, 0.4, 4.004]], "O": [[9.177, 5.479, 7.624], [8.965, 10.268, 8.594], [6.208, 9.837, 1.466], [2.83, 3.927, 5.3], [7.729, 9.151, 10.598], [9.856, 6.248, 4.995], [10.3, 9.501, 0.06], [8.731, 8.151, 4.244], [0.172, 4.95, 2.677], [7.218, 7.62, 1.554], [0.493, 7.038, 6.958], [3.423, 8.575, 7.342], [0.582, 5.051, 0.402], [4.571, 1.424, 8.531], [2.963, 10.442, 9.314], [8.684, 0.35, 6.425], [3.034, 5.058, 3.185], [1.165, 9.721, 4.541], [9.031, 1.544, 4.065], [10.433, 9.665, 6.754], [5.433, 6.914, 3.389], [4.459, 3.704, 1.067], [4.987, 10.577, 6.285], [1.221, 8.741, 8.79], [2.005, 10.618, 6.926], [4.456, 7.761, 9.518], [0.957, 6.137, 9.203], [7.033, 6.466, 8.831], [6.564, 3.07, 4.754], [4.879, 6.658, 1.042], [0.546, 7.634, 3.035], [6.108, 8.567, 7.46], [6.542, 1.682, 6.916], [3.301, 1.27, 0.451], [4.092, 2.178, 6.026], [0.22, 1.217, 5.671], [0.253, 4.215, 6.964], [4.8, 6.318, 7.378], [2.694, 6.051, 10.782], [1.33, 9.837, 1.939], [9.214, 3.292, 9.079], [2.264, 2.434, 9.49]], "Si": [[0.359, 5.639, 6.201], [6.645, 0.13, 2.601], [9.501, 3.897, 7.59], [1.906, 2.196, 0.32], [4.22, 6.415, 10.386], [0.335, 7.441, 8.515], [8.369, 6.802, 8.029], [5.74, 2.114, 3.737], [9.123, 9.165, 9.789], [6.197, 6.409, 1.948], [5.894, 5.384, 8.206], [9.412, 1.573, 5.627], [2.411, 9.576, 8.094], [3.374, 1.194, 9.575], [0.169, 10.57, 1.086], [7.497, 3.137, 1.434], [4.725, 7.835, 7.903], [3.447, 3.684, 2.333], [5.761, 4.211, 0.181], [0.301, 6.205, 3.686], [7.065, 3.11, 6.331], [0.783, 10.492, 5.896], [5.011, 1.258, 6.981], [1.652, 8.871, 3.224]]}}, "structure_relaxed_by_dft": {"cubic_cell_side_angstrom": 10.791, "positions_angstrom": {"B": [[3.737, 2.975, 5.016], [4.289, 7.576, 3.34], [7.058, 8.846, 0.96], [7.839, 9.21, 4.234], [9.333, 10.336, 7.268], [6.919, 8.413, 6.356], [8.486, 3.139, 10.234], [9.016, 0.523, 3.136], [10.031, 1.784, 1.078], [0.878, 4.454, 1.61], [2.534, 4.962, 4.481], [5.758, 10.334, 5.176], [1.428, 5.755, 10.409], [8.866, 7.293, 5.287]], "N": [[5.046, 5.077, 9.709], [6.743, 4.794, 1.628], [6.723, 9.212, 5.167], [8.066, 7.49, 6.46], [9.768, 0.671, 1.961], [1.892, 3.386, 1.595], [8.089, 10.214, 3.252], [4.141, 2.764, 3.621], [7.04, 3.181, 10.51], [3.215, 8.284, 3.338], [9.477, 7.707, 8.973], [9.109, 2.861, 0.801], [1.417, 5.734, 4.892], [8.837, 3.009, 6.319], [6.624, 4.342, 7.253], [0.464, 1.338, 0.365], [6.695, 1.867, 2.296], [5.671, 0.391, 4.012]], "O": [[9.187, 5.477, 7.629], [8.95, 10.269, 8.575], [6.203, 9.82, 1.484], [2.966, 4.036, 5.369], [7.719, 9.147, 10.601], [9.859, 6.23, 5.002], [10.292, 9.517, 0.039], [8.747, 8.149, 4.255], [0.159, 4.936, 2.706], [7.225, 7.608, 1.56], [0.484, 7.047, 6.965], [3.408, 8.566, 7.336], [0.578, 5.062, 0.424], [4.594, 1.436, 8.548], [2.967, 10.46, 9.287], [8.682, 0.356, 6.392], [3.027, 5.08, 3.187], [1.157, 9.715, 4.522], [9.022, 1.557, 4.046], [10.418, 9.663, 6.73], [5.431, 6.892, 3.391], [4.457, 3.716, 1.085], [5.016, 10.583, 6.315], [1.206, 8.761, 8.785], [1.991, 10.618, 6.908], [4.451, 7.761, 9.516], [0.95, 6.162, 9.222], [7.028, 6.454, 8.84], [6.573, 3.055, 4.752], [4.892, 6.658, 1.031], [0.566, 7.615, 3.033], [6.102, 8.548, 7.456], [6.569, 1.698, 6.936], [3.31, 1.274, 0.442], [4.128, 2.175, 6.03], [0.217, 1.217, 5.647], [0.271, 4.213, 6.982], [4.786, 6.31, 7.382], [2.688, 6.068, 0.01], [1.328, 9.821, 1.922], [9.232, 3.289, 9.083], [2.268, 2.447, 9.484]], "Si": [[0.372, 5.641, 6.22], [6.64, 0.118, 2.61], [9.516, 3.897, 7.594], [1.914, 2.206, 0.318], [4.211, 6.417, 10.388], [0.319, 7.456, 8.523], [8.361, 6.794, 8.032], [5.728, 2.106, 3.739], [9.108, 9.172, 9.781], [6.198, 6.4, 1.952], [5.883, 5.38, 8.207], [9.414, 1.588, 5.604], [2.401, 9.582, 8.079], [3.376, 1.205, 9.568], [0.166, 10.568, 1.08], [7.498, 3.132, 1.436], [4.716, 7.833, 7.899], [3.441, 3.698, 2.349], [5.751, 4.207, 0.18], [0.308, 6.197, 3.704], [7.078, 3.119, 6.329], [0.771, 10.49, 5.874], [5.04, 1.264, 7.0], [1.658, 8.865, 3.212]]}}, "notes_on_the_results": {"known_limit": "Over the 6 cells of amorphous Si₆₂B₃₈ oxynitride with 30% N, 9 of the 90 B atoms have only two neighbours. The learned potential's fast quench often leaves such atoms, so boron's coordination here, and the properties that depend on it, needn't be a real glass's."}, "run_times": ["melt and quench on the learned potential PET-MAD-S 1.6 (with VASP's single points, to correct its pressure), 6 runs (98 to 103 atoms): 2,627 to 7,219 s each on 4 vCPUs (AMD EPYC, Intel Xeon).", "r²SCAN+rVV10 relaxation in VASP, 6 runs (98 to 103 atoms): 239 to 519 s each on 16 vCPUs (AMD EPYC).", "r²SCAN response to a field in VASP, 4 runs (100 to 103 atoms): 1,150 to 1,572 s each on 16 vCPUs (AMD EPYC).", "r²SCAN+rVV10 force constants in VASP, 4 runs (100 to 103 atoms): 308 to 767 s each on 16 vCPUs (AMD EPYC, Intel Xeon).", "r²SCAN+rVV10 elastic constants in VASP, 6 runs (98 to 103 atoms): 692 to 1,085 s each on 16 vCPUs (AMD EPYC).", "HSE06 levels in VASP, 4 runs (100 to 103 atoms): 120 to 212 s each on 16 vCPUs (AMD EPYC, Intel Xeon).", "r²SCAN optical spectrum in VASP, 4 runs (100 to 103 atoms): 410 to 728 s each on 16 vCPUs (AMD EPYC, Intel Xeon).", "r²SCAN response to a field in VASP (again, by damped steps, as the Born charges had missed their sum rule), 3 runs (100 to 103 atoms): 929 to 2,045 s each on 16 vCPUs (AMD EPYC, Intel Xeon)."]}